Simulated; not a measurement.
{"property": "formation energy and charge levels of a defect in a 2D semiconductor or insulator", "host": "monolayer MoSi₂N₄ (MoSi₂N₄ type (α₁))", "formula": "MoSi2N4", "defect": "an adatom of Ti", "symbol": "Ti_ad", "series": ["Adatoms on monolayer MoSi₂N₄, with what is put in changing", "Monolayers with Ti as an adatom, with the host changing"], "method": "Plane-wave PAW DFT in our DFT code, on a free-standing monolayer that repeats only in its plane, with no symmetry and no vibrations. r²SCAN+rVV10 made 102 rough relaxations in a cell of 112 sites at one k-point, from different sites, remade bonds, random moves and net spins, and from the lowest neutral shapes among 120 relaxations in a learned potential. The search had no starts from the learned potential PET-MAD. In 3,051 other cases its starts gave a neutral form over 0.1 eV (4% of a typical gap) below the other first starts' in 1.0%, and such a form of another defect in 2.4%. That test covered only neutral states. r²SCAN+rVV10 relaxed the lowest few at each charge in the main cell of 252 sites at Γ, and HSE06, which has no dispersion here, relaxed the lowest few of those, and each charge's shape at the next. r²SCAN+rVV10 also tried HSE06's lowest. rev-vdW-DF2 relaxed only r²SCAN+rVV10's lowest, or failing that HSE06's. Each of these three functionals has its own lattice, which is held. Forces were brought under 0.025 eV/Å. The charges from −2 to +2 were tried. The screened hybrid is a single point on HSE06's structure. It is r²SCAN with a share of exact exchange that follows the sheet's calculated screening, from 10% at short range to 100% at long range. Spin–orbit coupling is only in the values that name it, which are single points with any moment along the normal. Each listed charge's lowest state in the main cell was tested by our DFT code's search for lower electronic states. A charged cell is corrected to a lone defect by our own form of the dielectric-slab correction (after Komsa and others, Phys. Rev. X 4, 031044), with r²SCAN+rVV10's static polarisabilities and the far atoms' potentials.", "lab_check_and_known_error": "This kind missed its lab check for levels, sites and ionisation energies, and passed it for the type of doping. The levels were measured by tunnelling in Mo and W dichalcogenides on substrates, while these sheets are free, and are themselves uncertain by 0.1 to 0.35 eV. With spin–orbit shifts added, HSE06's one-electron levels missed 21 measured depths by 0.30 eV on average (14% of the gap, against a mark of 10%), mostly by being shallower, and ordered 87% of clearly different pairs rightly. Its charge transition levels missed 12 by 0.29 eV (15%), the screened hybrid's by 0.27 (14%), and both ordered only 55% rightly. HSE06 had the measured type of doping in 24 of 26 cases, and the site, shape or spin in 10 of 14, some of them measured on thicker crystals, and two hosts' ionisation energies missed by 3% on average. Before doubtful measurements were set aside those were 25 of 29, 10 of 15 and, for three hosts, 6%. No formation energy was checked against a measurement. In r²SCAN+rVV10, and mostly in Mo and W dichalcogenides, a cell about twice as large moved formation energies and levels by 0.02 eV on average (under 1% of the mean energy or gap), though a shallow carrier's can move by 0.2. In that functional VASP repeated 49 formation energies to 0.02 eV on average (0.7% of their mean size), and 99 levels to under 0.01 eV (0.3% of the gap). In 59 cases from across this kind, a search with three times the starts found an HSE06 state that was over 0.1 eV lower (4% of a typical gap) at 10 of 195 charges, by up to 0.85 eV, though at none in a Mo or W dichalcogenide.", "definitions": "A defect counts as named while its guests stay near their sites and no other atom leaves its own by most of a bond. Other defects of the same atoms, such as swaps, weren't searched in full. Charge transition levels are thermodynamic, between the lowest shapes and spins found at each charge, and include the weakly screened energy of charging a sheet in vacuum. Of the band gaps, only the screened hybrid's and G₀W₀'s have that energy too, so a level just beyond another method's edge (a negative depth) can be inside a free sheet's gap. The screened hybrid's depths can be a few tenths of an eV too large, as its gap is mostly wider than G₀W₀'s and lacks spin–orbit coupling. A substrate or a dielectric would narrow the gap, and make donors and acceptors shallower. A carrier spreads over the cell if its mean weight on the outer half of the atoms is over 60% of that on all. A charge that is only such a carrier isn't counted, and a method that doesn't hold a charge has no value for its levels. A defect that is positive at mid-gap acts as a donor, and one that is negative as an acceptor, while a neutral one may still be a deep trap. There two charges are given where a level lies within 0.1 eV, and a neutral defect's spread carrier counts as given up. The screening length is 2π times the in-plane polarisability. One-electron levels are Kohn–Sham eigenvalues above that method's valence band, aligned by the far atoms with no charge correction. They're among the ten bands on either side of the last filled one, less those that spread over the cell. Without spin or spin–orbit coupling each holds two electrons. HSE06's solid reservoirs have r²SCAN+rVV10's cells, which are scaled to its own minimum unless they hold layers, chains or molecules. In a limit that is rich in one of the host's elements, the monolayer sets the other's, and no further compound is considered. A method in which the monolayer is unstable against its elements has no such limits. Heights count from the bent sheet, and nearest atoms are in Å from the defect's middle, with z along the normal. Moments are Hirshfeld's. A small v is a vacancy.", "notes": ["Ti_ad(+2) fits the model of its charge poorly, so its correction is less sure.", "Ti_ad(0) is counted, in r²SCAN+rVV10 and the runs that start from it, with a net spin of 4 μB.", "Ti_ad(0) has another spin within 0.05 eV in HSE06, so its spin is undecided.", "At the charge -1, HSE06 didn't hold a further electron at the defect.", "At the charge -2, r²SCAN+rVV10 didn't hold a further electron at the defect."], "host_values": {"lattice_constants_Å": {"HSE06": [2.883], "r²SCAN+rVV10": [2.89], "rev-vdW-DF2": [2.903]}, "bonds_in_HSE06_Å": {"Si–N": [1.73, 1.74], "Mo–N": [2.07]}, "band_gap_eV": {"HSE06": 2.28, "screened hybrid": 2.85, "r²SCAN+rVV10": 1.9, "rev-vdW-DF2": 1.77, "r²SCAN+rVV10 with spin–orbit coupling": 1.9, "G₀W₀ from r²SCAN, on HSE06's structure": 2.65}, "valence_band_from_the_vacuum_eV": {"HSE06": -5.79, "screened hybrid": -6.03, "r²SCAN+rVV10": -5.47, "rev-vdW-DF2": -5.58, "r²SCAN+rVV10 with spin–orbit coupling": -5.47}, "static_screening_length_in_r²SCAN+rVV10_Å": 49.4, "formation_energy_eV_per_formula_unit": {"HSE06": -7.01, "r²SCAN+rVV10": -7.9, "rev-vdW-DF2": -7.17}}, "formation_energy_when_neutral_eV": {"caution": "Some of these results are doubtful; see the notes after them.", "from hcp Ti": {"HSE06": 3.64, "r²SCAN+rVV10": 3.99, "rev-vdW-DF2": 4.35}, "notes_on_the_results": {"caution": ["A carrier spreads over the cell, so this value depends on the cell's size. In r²SCAN+rVV10 it moves by +0.09 eV from Γ to the zone's boundary. At the charge 0, r²SCAN+rVV10 has another shape or spin than HSE06, and rev-vdW-DF2 starts from that."]}}, "energy_released_as_the_free_neutral_atom_joins_the_sheet_eV": {"HSE06": 0.46, "r²SCAN+rVV10": 0.88, "rev-vdW-DF2": 1.05}, "charge_with_the_Fermi_level_at_mid_gap": {"HSE06": "+1", "screened hybrid": "+1", "r²SCAN+rVV10": "+1", "rev-vdW-DF2": "+1"}, "charges_stable_within_the_gap": {"HSE06": [1, 0], "screened hybrid": [1, 0]}, "charge_transition_levels": [{"transition": "(+2/+1)", "from_the_vacuum_eV": {"HSE06": -6.19, "screened hybrid": -6.26, "r²SCAN+rVV10": -6.22, "rev-vdW-DF2": -6.25, "r²SCAN+rVV10 with spin–orbit coupling": -6.19}, "above_the_valence_band_eV": {"HSE06": -0.39, "screened hybrid": -0.24, "r²SCAN+rVV10": -0.74, "rev-vdW-DF2": -0.67, "r²SCAN+rVV10 with spin–orbit coupling": -0.71}, "below_the_conduction_band_eV": {"HSE06": 2.68, "screened hybrid": 3.09, "r²SCAN+rVV10": 2.65, "rev-vdW-DF2": 2.44, "r²SCAN+rVV10 with spin–orbit coupling": 2.62}}, {"transition": "(+1/0)", "caution": "Some of these results are doubtful; see the notes after them.", "from_the_vacuum_eV": {"HSE06": -3.92, "screened hybrid": -3.84, "r²SCAN+rVV10": -4.06, "rev-vdW-DF2": -4.33, "r²SCAN+rVV10 with spin–orbit coupling": -4.06}, "above_the_valence_band_eV": {"HSE06": 1.87, "screened hybrid": 2.19, "r²SCAN+rVV10": 1.42, "rev-vdW-DF2": 1.25, "r²SCAN+rVV10 with spin–orbit coupling": 1.42}, "below_the_conduction_band_eV": {"HSE06": 0.41, "screened hybrid": 0.66, "r²SCAN+rVV10": 0.49, "rev-vdW-DF2": 0.51, "r²SCAN+rVV10 with spin–orbit coupling": 0.48}, "notes_on_the_results": {"caution": ["A carrier spreads over the cell, so this is a shallow, band-like level whose depth is mostly set by the cell's size, above all in the screened hybrid. In r²SCAN+rVV10 it moves by +0.09 eV from Γ to the zone's boundary. At the charge 0, r²SCAN+rVV10 has another shape or spin than HSE06, and rev-vdW-DF2 starts from that."]}}], "agreement_of_the_methods": "HSE06, r²SCAN+rVV10 and rev-vdW-DF2 agree on the sign of the formation energy from the elements, and span 0.71 eV, or 16% of the largest. HSE06, screened hybrid, r²SCAN+rVV10 and rev-vdW-DF2 agree on its charge at mid-gap. From the vacuum, the 4 functionals' (+2/+1) levels span 0.07 eV, or 3% of HSE06's gap. From the vacuum, the 4 functionals' (+1/0) levels span 0.49 eV, or 21% of HSE06's gap.", "states": [{"charge": 2, "method": "HSE06", "net_spin_μB": 2, "structure": "One Ti lies 1.66 Å beyond the sheet's outer plane of atoms, in line with a site of Mo along the normal, with 3 N at 2.26 Å and 3 Si at 2.82 Å.", "largest_moments_μB": ["Ti 1.87"], "Bader_charges_e": ["Ti +1.57"], "one_electron_levels_in_the_gap_eV": {"HSE06": ["0.87: up, empty, 86% on Ti, 10% on N", "1.67 (×3): up, empty, 84% on Ti, 12% on N", "1.72: down, empty, 83% on Ti, 12% on N"], "r²SCAN+rVV10 with spin–orbit coupling": ["1.39 (×2): empty", "1.58: empty", "1.77: empty"]}, "charge_correction_eV": 5.29, "nearest_atoms": ["Ti 0.00 0.00 5.09", "N 1.39 0.80 3.51", "N -1.39 0.80 3.51", "N 0.00 -1.61 3.51", "Si 0.00 1.71 2.86", "Si 1.48 -0.86 2.86", "Si -1.48 -0.86 2.86"]}, {"charge": 1, "method": "HSE06", "net_spin_μB": 3, "structure": "One Ti lies 1.78 Å beyond the sheet's outer plane of atoms, in line with a site of Mo along the normal, with 3 N at 2.40 Å and 3 Si at 2.87 Å.", "largest_moments_μB": ["Ti 2.61", "Si 0.06", "Si 0.06", "Si 0.06"], "Bader_charges_e": ["Ti +1.01"], "one_electron_levels_in_the_gap_eV": {"HSE06": ["0.64: up, filled, 88% on Ti, 9% on N", "0.68 (×2): up, filled, 86% on Ti, 9% on N, 5% on Si"], "r²SCAN+rVV10 with spin–orbit coupling": ["0.78 (×2): filled", "0.85: filled"]}, "charge_correction_eV": 1.42, "nearest_atoms": ["Ti 0.00 0.00 5.23", "N 1.42 0.82 3.48", "N 0.00 -1.64 3.48", "N -1.42 0.82 3.48", "Si 1.46 -0.85 2.91", "Si 0.00 1.69 2.91", "Si -1.47 -0.85 2.91"], "next_states_found": [{"higher_by_eV": {"HSE06": 0.22}, "net_spin_μB": 3, "structure": "One Ti lies 1.92 Å beyond the sheet's outer plane of atoms, in line with a site of Si along the normal, with 3 N at 2.49 Å and 1 Si at 2.52 Å."}]}, {"charge": 0, "method": "HSE06", "net_spin_μB": 2, "structure": "One Ti lies 1.73 Å beyond the sheet's outer plane of atoms, in line with a site of Mo along the normal, with 3 N at 2.36 Å and 3 Si at 2.84 Å.", "largest_moments_μB": ["Ti 2.61", "Mo -0.08", "Mo -0.07", "Mo -0.07", "Mo -0.07", "Mo -0.07", "Mo -0.07"], "Bader_charges_e": ["Ti +0.99"], "electrons_spread_over_the_cell": 1, "one_electron_levels_in_the_gap_eV": {"HSE06": ["0.50: up, filled, 89% on Ti, 8% on N", "0.55 (×2): up, filled, 85% on Ti, 10% on N, 5% on Si", "2.09: up, empty, 81% on Ti, 16% on N"], "r²SCAN+rVV10 with spin–orbit coupling": ["1.39 (×2): filled", "1.42: filled", "1.87: partly filled"]}, "nearest_atoms": ["Ti 0.00 0.00 5.18", "N 1.42 0.82 3.48", "N -1.42 0.82 3.48", "N 0.00 -1.65 3.48", "Si 0.00 1.69 2.90", "Si 1.47 -0.85 2.90", "Si -1.47 -0.85 2.90"], "next_states_found": [{"higher_by_eV": {"HSE06": 0.0}, "net_spin_μB": 4, "structure": "One Ti lies 1.73 Å beyond the sheet's outer plane of atoms, in line with a site of Mo along the normal, with 3 N at 2.37 Å and 3 Si at 2.84 Å."}]}], "lowest_neutral_shapes_of_the_search": [{"method": "r²SCAN+rVV10, roughly, in the small cell", "above_the_lowest_eV": 0.0, "net_spin_μB": 4, "structure": "One Ti lies 1.90 Å beyond the sheet's outer plane of atoms, in line with a site of Mo along the normal, with 3 N at 2.50 Å and 3 Si at 2.94 Å."}, {"method": "r²SCAN+rVV10, roughly, in the small cell", "above_the_lowest_eV": 0.15, "net_spin_μB": 4, "structure": "One Ti lies 2.39 Å beyond the sheet's outer plane of atoms, in line with a site of N along the normal, with 1 N at 2.35 Å."}, {"method": "r²SCAN+rVV10, roughly, in the small cell", "above_the_lowest_eV": 1.86, "net_spin_μB": 0, "structure": "One Ti lies 1.98 Å beyond the sheet's outer plane of atoms, with 1 N at 2.05 Å and 3 Si at 2.58 and 3.24 (×2) Å."}, {"method": "r²SCAN+rVV10, roughly, in the small cell", "above_the_lowest_eV": 1.96, "net_spin_μB": 0, "structure": "One Ti lies 1.53 Å beyond the sheet's outer plane of atoms, in line with a site of Mo along the normal, with 3 N at 2.22 and 2.34 (×2) Å and 3 Si at 2.53 (×2) and 2.83 Å."}], "run_times": ["r²SCAN+rVV10 single point in our DFT code (112 atoms): 21 s on 4 vCPUs (AMD EPYC).", "r²SCAN+rVV10 rough relaxations of the search, up to eight in turn, in our DFT code, 20 runs (113 atoms): 130 to 31,470 s each on 4 vCPUs (AMD EPYC 9755).", "relaxations with a learned potential, and not DFT (113 atoms): 7 s on one shared H100.", "r²SCAN+rVV10 single point in our DFT code, 5 runs (252 to 253 atoms): 46 to 603 s each on 16 vCPUs (AMD EPYC, AMD EPYC 9755).", "r²SCAN+rVV10 relaxation in our DFT code, 8 runs (253 atoms): 310 to 1,575 s each on 16 vCPUs (AMD EPYC 9755, Intel Xeon 6975P-C).", "HSE06 single point in our DFT code (252 atoms): 15 s on one H200.", "HSE06 relaxation in our DFT code, 9 runs (253 atoms): 27 to 74 s each on one H100.", "r²SCAN+rVV10 relaxation in our DFT code, in which at least one calculation stopped for want of memory (253 atoms): 3,122 s on 16 vCPUs (AMD EPYC 9755).", "r²SCAN+rVV10 relaxation in our DFT code (253 atoms): 61 s on one H100.", "HSE06 search for a lower electronic state in our DFT code, 3 runs (253 atoms): 58 to 108 s each on one H100.", "r²SCAN+rVV10 search for a lower electronic state in our DFT code, 3 runs (253 atoms): 821 to 1,677 s each on 16 vCPUs (AMD EPYC 9755).", "screened hybrid single point in our DFT code (252 atoms): 31 s on one H200.", "screened hybrid single point with a search for a lower electronic state in our DFT code, 3 runs (253 atoms): 144 to 280 s each on one H100.", "rev-vdW-DF2 single point in our DFT code (252 atoms): 52 s on 16 vCPUs (AMD EPYC).", "rev-vdW-DF2 relaxation with a search for a lower electronic state in our DFT code, 3 runs (253 atoms): 450 to 1,161 s each on 16 vCPUs (AMD EPYC 9755, Intel Xeon 6975P-C).", "r²SCAN+rVV10 spin–orbit single point in our DFT code (252 atoms): 25 s on one H200.", "r²SCAN+rVV10 spin–orbit single point with a search for a lower electronic state in our DFT code, 3 runs (253 atoms): 47 to 113 s each on one H100."]}